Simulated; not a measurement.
{"formula": "Mg3Zr13", "space_group": "Amm2", "property": "plasma frequency and Fermi velocity", "method": {"name": "r²SCAN", "program": "The DFT code and BoltzTraP2 26.3.1", "known_error": "In our tests on 28 metals, its plasma frequencies missed the measured ones by 13% in the median and were mostly too high, most of all in the magnets Fe and FeSn, at 1.7 and 2.6 times the measured."}, "notes": ["BoltzTraP2 interpolated the bands from 686 irreducible k-points. The sums over the Fermi surface are at 300 K, without spin–orbit coupling. The plasma frequency is Drude's, unscreened. All electrons are taken to have one mean free path λ, which isn't calculated. Correlations that make electrons heavier are left out."], "values": {"plasma_frequency_eV": 1.52, "rms_fermi_velocity_1e5_m_per_s": 1.49, "resistivity_times_mean_free_path_1e-16_ohm_m2": 35.0, "lowest_plasma_frequency_eV": 1.14, "highest_plasma_frequency_eV": 1.94, "resistivity_times_mean_free_path_along_best_axis_1e-16_ohm_m2": 23.9, "resistivity_times_mean_free_path_along_worst_axis_1e-16_ohm_m2": 56.0}, "structure": {"cell": {"a": 6.359, "b": 10.369, "c": 11.238}, "sites": [["Mg", "2a", 0, 0, 0], ["Mg", "4c", 0.2451, 0, 0.2319], ["Zr", "2a", 0, 0, 0.4854], ["Zr", "2b", 0.5, 0, 0.4886], ["Zr", "2b", 0.5, 0, 0.9835], ["Zr", "4c", 0.2561, 0, 0.7406], ["Zr", "4d", 0, 0.2387, 0.8382], ["Zr", "4e", 0.5, 0.2461, 0.3269], ["Zr", "8f", 0.2504, 0.2437, 0.5737]], "relaxed_in": "r²SCAN", "starting_structure": "a calculated one from the Alexandria database"}, "ground_state": {"method": "r²SCAN", "program": "dft", "energy_above_hull_meV_per_atom": 53, "magnetic_order": "none"}, "notes_on_the_results": {"notes": ["The plasma frequency is 1.94 eV along a, 1.37 along b and 1.14 along c, with a root mean square of 1.52. On their own k-mesh, these sums have 0.92 states per eV and atom at the Fermi level.", "The resistivity times λ is 23.9 × 10⁻¹⁶ Ω m² along a, 38.5 along b and 56.0 along c, with a harmonic mean of 35.0."]}, "run_times": {"this_property": ["r²SCAN single point with band energies, 7 runs (16 atoms, 120 k-points): from 34 s (bands at 45 k-points) to 2.2 min (bands at 320 k-points) on 16 vCPUs, summing to 9.4 min.", "BoltzTraP2, band interpolation and Boltzmann transport, 4 runs (16 atoms): from 4 s (11 bands, 45 irreducible k-points) to 5 s (12 bands, 686 irreducible k-points) on 4 vCPUs (AMD EPYC), summing to 17 s.", "Together these used 2.5 vCPU-hours."]}}